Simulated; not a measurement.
{"formula": "NpMoC2", "space_group": "Pnma", "property": "magnetic ground state among collinear orders", "method": {"name": "r²SCAN", "program": "dft", "known_error": "On compounds of Ce, Yb and the actinides in our tests, it told rightly whether a magnet has a net moment or is an antiferromagnet in 29 of 41, and gave moments to 30 of 43 that have no magnetic order."}, "notes": ["The moments are spins alone, and a site's is that within a sphere whose radius is about 0.4 of its atom's shortest bond.", "A label such as C2 counts that element's sites, in the structure's order.", "The values with spin–orbit coupling rest on a further run, with no atom moved and the spins started along c. All the others leave it out. A small change in an actinide's spin doesn't show that the coupling matters little.", "A partly filled 5f shell has several states in r²SCAN, and a calculation can end in one that is up to 0.1 eV per atom above the lowest, with another gap and another ranking of the magnetic orders. In our tests, r²SCAN's volumes for metals with moments on uranium, plutonium or americium ran from 6% too small to 15% too large.", "The moments on neptunium are the spins alone, without the orbital moment, which opposes the spin and is usually as large or larger. The real moments on neptunium, and their order, may be quite different, and in many such metals they vanish.", "The fillings of the 5f orbitals in these states weren't compared, so some of the difference between them may not be a coupling of the spins.", "DFT can miss strong correlation in the 5f bands of neptunium, so the real states at the Fermi level may be quite different.", "r²SCAN can give a metal moments that are too large, or that the real one lacks, and can choose the wrong order."], "caution": "Some of these results are doubtful; see the notes after them.", "structure": {"cell": {"a": 5.75, "b": 3.288, "c": 10.87}, "sites": [["Np", "4c", 0.0768, 0.25, 0.1404], ["Mo", "4c", 0.4194, 0.25, 0.8949], ["C", "4c", 0.1682, 0.25, 0.7529], ["C", "4c", 0.2344, 0.25, 0.4875]], "relaxed_in": "r²SCAN", "starting_structure": "a guess, made by putting other elements into another crystal's structure, and relaxing or resizing it with learned potentials"}, "values": {"magnetic_order": "antiferromagnetic", "kind_of_order_is_decided_in_this_method": true, "net_moment_μB_per_formula_unit": 0.0, "site_moments_μB": {"Np": [2.56, -2.56], "C2": [0.08, -0.08]}, "with_spin_orbit": {"sizes_of_spin_moments_μB": {"Np": 2.29}}, "without_it_on_the_same_k_points": {"sizes_of_spin_moments_μB": {"Np": 2.56}}, "list_of_orders": [{"order": "the ground state's order (spins opposed in none of the Np–Np pairs at 3.28 Å, none at 3.59 Å and all at 3.72 Å)", "energy_meV_per_magnetic_atom": -24}, {"order": "spins opposed in all of the Np–Np pairs at 3.28 Å, half at 3.59 Å and none at 3.72 Å", "energy_meV_per_magnetic_atom": -9.4}, {"order": "spins opposed in none of the Np–Np pairs at 3.28 Å, half at 3.59 Å and half at 3.72 Å", "energy_meV_per_magnetic_atom": -5.2}, {"order": "spins opposed in none of the Np–Np pairs at 3.28 Å, none at 3.59 Å and half at 3.72 Å", "energy_meV_per_magnetic_atom": -2.3}, {"order": "parallel spins", "energy_meV_per_magnetic_atom": 0}]}, "ground_state": {"method": "r²SCAN", "program": "dft", "energy_above_hull_meV_per_atom": 0}, "notes_on_the_results": {"notes": ["By their coarse meshes of k-points, the list's energies can be several meV off.", "Spins are parallel out to 3.58 Å, and opposed in all of the Np–Np pairs at 3.73 Å and in all at 4.98 Å. The spins form (001) layers 2.4 to 3.1 Å apart, two up and two down.", "This is the lowest state found from 11 collinear starts. The list's distances and energies, per Np, are from rougher runs with fewer k-points, on the structure relaxed from parallel spins. With the two compared states relaxed and with the full k-points, this state lies 27 meV per Np below parallel spins. The list leaves out further states, from −0.4 up."]}}